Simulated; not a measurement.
{"material": "amorphous Zr₀.₈Hf₀.₂O₂ on Ga₂AsSb", "family": "amorphous insulators on silicon, germanium and other cubic channels", "design": {"channel": "Ga2AsSb", "host": "Zr", "guest": "Hf", "share": 0.2, "nitrogen": 0}, "what": "one periodic stack of amorphous Zr₀.₈Hf₀.₂O₂ and Ga₂AsSb(001), with two interfaces", "formula": "Ga48Hf9Zr36As20O102Sb20", "method": "A stack is periodic, with two abrupt interfaces on Ga₂AsSb(001), and has no native oxide, interlayer, hydrogen or fixed charge. Both of the channel's faces end in Ga. The insulator has just enough extra anions to take the electrons of the faces' cut bonds. The channel is an unstrained, ordered cell of eight atoms, and not a random alloy. The insulator was melted and quenched between the faces by the learned potential PET-MAD, with every mass set to 25 u, under restraints that keep the channel whole, its back bonds free of anions, the anions apart and the film unpolarised. Then r²SCAN relaxed it for up to about eight steps at one k-point, with the channel's inner planes held, and lined up the two sides by the potentials at their atoms. The insulator's edges are medians over 6 cells of the glass alone, which PET-MAD quenched and r²SCAN relaxed. They are from PBE0 with 1/ε∞ of exact exchange, in one snapshot of PET-MAD's zero-point and 300 K vibrations. The channel's edges are HSE06's at r²SCAN's lattice, with the valence edge raised as spin–orbit coupling raises r²SCAN's. The code is our DFT code, but for the channel's lattice and spin–orbit shift and the glass's ε∞, which are VASP's.", "check_against_measurements": {"summary": "This method failed its check, against internal photoemission from one group on 12 channels and photoemission from seven groups on silicon. Between channels, a change in the insulator's conduction edge over the channel's valence edge was 0.68 eV off (root mean square), where 0.5 was allowed and predicting no change gives 0.70. A change of insulator was 0.69 eV off for electrons, against 0.64, and 0.87 for holes, against 0.92. Without silica, both were about twice as far off as predicting no change. Against internal photoemission, the conduction edges of insulators other than silica lay 0.5 eV too low on silicon, on average, and 0.5 eV too high on germanium. Barriers for holes were 0.7 eV too high on average, and Al₂O₃'s and HfO₂'s on silicon 0.9 to 2.3 eV too high. Nine of the alloy channels weren't compared, SiGe among them. The channel's gap, which the barrier for electrons subtracts, is unchecked, as are the density, the permittivity and the bonds.", "properties": {}}, "caveats": ["The potential feels no long-range field, and it sets where the ions near the interface end up, and so the interface's dipole. Melting eight pairs again in r²SCAN moved their mean barriers by up to 0.7 eV, and the standard errors leave that out.", "A stack has a gap if r²SCAN gives it over 0.3 eV at its one k-point. The others are averaged in, and the mean is unsound if they are the majority.", "By our own rule, a cell is partly crystallised if its cations' strongest Bragg peak is over half a perfect crystal's. Glassy ones have 0.15 to 0.4 of it, and some lie between.", "The hybrid's gaps of these glasses can miss those of real films by about 2 eV either way. Silica's is 9.9 eV against a measured 8.9 (Afanas'ev and Stesmans, 2000)."], "this_stack": {"electron_barrier_ev": 1.661, "hole_barrier_ev": 3.462, "r2scan_gap_at_one_k_point_ev": 1.179}, "mean_of_all_stacks": {"electron_barrier_ev": 1.904, "hole_barrier_ev": 3.216, "percent_with_a_gap": 100.0}, "partly_crystallised": false, "strongest_bragg_peak_of_the_cations": 0.245, "mean_atom_of_the_channel_faces": {"bonds_to_insulator_anions": 2.062, "bonds_to_insulator_cations": 0.0, "bonds_along_the_face": 0.0, "share_with_under_four_bonds": 0.125}, "largest_force_left_ev_angstrom": 0.222, "quench_ps": 13.8, "structure_from_learned_potential": {"lattice_angstrom": [[11.814, 0.0, 0.0], [0.0, 11.814, 0.0], [0.0, 0.0, 31.115]], "sites_fractional": [["Ga", 0.0284, 0.9873, 0.4804], ["Ga", 0.2301, 0.1977, 0.4905], ["Ga", 0.972, 0.4589, 0.4611], ["Ga", 0.2869, 0.7743, 0.4778], ["Ga", 0.4762, 0.983, 0.479], ["Ga", 0.7675, 0.2728, 0.4688], ["Ga", 0.5298, 0.4698, 0.4795], ["Ga", 0.7643, 0.8034, 0.4764], ["As", 0.1333, 0.3612, 0.4318], ["Sb", 0.3683, 0.126, 0.4292], ["As", 0.1391, 0.8714, 0.4283], ["Sb", 0.3876, 0.6103, 0.4351], ["As", 0.6347, 0.3745, 0.4219], ["Sb", 0.8865, 0.1158, 0.4312], ["As", 0.6193, 0.884, 0.4291], ["Sb", 0.8704, 0.6374, 0.4313], ["Ga", 0.0094, 0.2473, 0.3815], ["Ga", 0.2402, 0.002, 0.3797], ["Ga", 0.0135, 0.7519, 0.3816], ["Ga", 0.2433, 0.5, 0.3838], ["Ga", 0.5085, 0.2492, 0.3801], ["Ga", 0.7423, 0.0035, 0.3817], ["Ga", 0.508, 0.744, 0.3833], ["Ga", 0.7452, 0.508, 0.3787], ["As", 0.125, 0.125, 0.3322], ["Sb", 0.375, 0.375, 0.3322], ["As", 0.125, 0.625, 0.3322], ["Sb", 0.375, 0.875, 0.3322], ["As", 0.625, 0.125, 0.3322], ["Sb", 0.875, 0.375, 0.3322], ["As", 0.625, 0.625, 0.3322], ["Sb", 0.875, 0.875, 0.3322], ["Ga", 0.0087, 0.0, 0.2848], ["Ga", 0.2413, 0.25, 0.2848], ["Ga", 0.0087, 0.5, 0.2848], ["Ga", 0.2413, 0.75, 0.2848], ["Ga", 0.5087, 0.0, 0.2848], ["Ga", 0.7413, 0.25, 0.2848], ["Ga", 0.5087, 0.5, 0.2848], ["Ga", 0.7413, 0.75, 0.2848], ["As", 0.125, 0.375, 0.2373], ["Sb", 0.375, 0.125, 0.2373], ["As", 0.125, 0.875, 0.2373], ["Sb", 0.375, 0.625, 0.2373], ["As", 0.625, 0.375, 0.2373], ["Sb", 0.875, 0.125, 0.2373], ["As", 0.625, 0.875, 0.2373], ["Sb", 0.875, 0.625, 0.2373], ["Ga", 0.0087, 0.25, 0.1898], ["Ga", 0.2413, 0.0, 0.1898], ["Ga", 0.0087, 0.75, 0.1898], ["Ga", 0.2413, 0.5, 0.1898], ["Ga", 0.5087, 0.25, 0.1898], ["Ga", 0.7413, 0.0, 0.1898], ["Ga", 0.5087, 0.75, 0.1898], ["Ga", 0.7413, 0.5, 0.1898], ["As", 0.125, 0.125, 0.1424], ["Sb", 0.375, 0.375, 0.1424], ["As", 0.125, 0.625, 0.1424], ["Sb", 0.375, 0.875, 0.1424], ["As", 0.625, 0.125, 0.1424], ["Sb", 0.875, 0.375, 0.1424], ["As", 0.625, 0.625, 0.1424], ["Sb", 0.875, 0.875, 0.1424], ["Ga", 0.9997, 0.0028, 0.0928], ["Ga", 0.2388, 0.2521, 0.0943], ["Ga", 0.0021, 0.5022, 0.0939], ["Ga", 0.2371, 0.7517, 0.0958], ["Ga", 0.5013, 0.0168, 0.0946], ["Ga", 0.7339, 0.2517, 0.0898], ["Ga", 0.5117, 0.5031, 0.0951], ["Ga", 0.7361, 0.7513, 0.0948], ["As", 0.1089, 0.362, 0.0477], ["Sb", 0.3859, 0.1573, 0.0427], ["As", 0.1242, 0.8777, 0.0477], ["Sb", 0.3682, 0.6261, 0.048], ["As", 0.6272, 0.3983, 0.0438], ["Sb", 0.8596, 0.1096, 0.0391], ["As", 0.6121, 0.8803, 0.052], ["Sb", 0.8728, 0.6315, 0.0454], ["Ga", 0.0365, 0.1965, 0.9962], ["Ga", 0.2531, 0.0071, 0.0098], ["Ga", 0.0263, 0.7411, 0.9978], ["Ga", 0.2117, 0.5064, 0.0078], ["Ga", 0.4505, 0.3634, 0.9962], ["Ga", 0.7111, 0.9692, 0.9907], ["Ga", 0.4609, 0.7964, 0.0075], ["Ga", 0.8022, 0.4886, 0.9855], ["O", 0.9461, 0.7117, 0.6717], ["Zr", 0.7915, 0.8063, 0.667], ["Hf", 0.1537, 0.2207, 0.8233], ["O", 0.1993, 0.0594, 0.8379], ["Hf", 0.1524, 0.8085, 0.5719], ["O", 0.6446, 0.3677, 0.6871], ["O", 0.0811, 0.5309, 0.7039], ["O", 0.7531, 0.1602, 0.6724], ["Zr", 0.9147, 0.8559, 0.7731], ["O", 0.5333, 0.559, 0.6911], ["O", 0.3067, 0.4244, 0.9706], ["O", 0.1345, 0.689, 0.626], ["O", 0.721, 0.5877, 0.9483], ["O", 0.365, 0.9106, 0.9835], ["Zr", 0.5111, 0.0913, 0.7687], ["O", 0.6542, 0.1646, 0.5979], ["O", 0.3675, 0.0963, 0.9237], ["O", 0.2128, 0.7229, 0.5257], ["Zr", 0.352, 0.7676, 0.8564], ["O", 0.1818, 0.7784, 0.728], ["O", 0.7457, 0.6414, 0.7076], ["O", 0.0592, 0.9695, 0.9004], ["Zr", 0.2898, 0.283, 0.5997], ["O", 0.7085, 0.4756, 0.8426], ["O", 0.7694, 0.8586, 0.7299], ["O", 0.9798, 0.7418, 0.5721], ["O", 0.2907, 0.8532, 0.7996], ["O", 0.272, 0.1448, 0.6425], ["Hf", 0.6726, 0.7391, 0.9253], ["O", 0.0539, 0.9144, 0.6207], ["Zr", 0.4669, 0.7106, 0.6543], ["O", 0.2146, 0.2683, 0.7622], ["O", 0.8105, 0.438, 0.7521], ["O", 0.956, 0.5412, 0.8642], ["O", 0.1768, 0.4015, 0.8215], ["O", 0.0015, 0.4756, 0.7826], ["O", 0.9792, 0.7481, 0.9381], ["Zr", 0.0888, 0.8198, 0.6721], ["Zr", 0.8868, 0.8805, 0.5586], ["Zr", 0.6171, 0.7781, 0.7382], ["O", 0.6312, 0.0865, 0.824], ["O", 0.9397, 0.2777, 0.7025], ["Zr", 0.5683, 0.1925, 0.6574], ["O", 0.4631, 0.2529, 0.6067], ["Zr", 0.5826, 0.3035, 0.8277], ["O", 0.4233, 0.2765, 0.6952], ["O", 0.1312, 0.0914, 0.7246], ["Zr", 0.3132, 0.6705, 0.7447], ["O", 0.9695, 0.9178, 0.7074], ["O", 0.2382, 0.9313, 0.6801], ["O", 0.1138, 0.2432, 0.5953], ["O", 0.1822, 0.2378, 0.8864], ["O", 0.4983, 0.4306, 0.9443], ["Zr", 0.9104, 0.5644, 0.7243], ["O", 0.4154, 0.6554, 0.8056], ["Zr", 0.1991, 0.5299, 0.6509], ["Zr", 0.2687, 0.1983, 0.7053], ["O", 0.8742, 0.2973, 0.8624], ["O", 0.8646, 0.4891, 0.6617], ["O", 0.5673, 0.631, 0.611], ["O", 0.6851, 0.4522, 0.5963], ["O", 0.3052, 0.2297, 0.5405], ["O", 0.176, 0.7179, 0.8536], ["Zr", 0.6373, 0.4553, 0.9092], ["Zr", 0.128, 0.8886, 0.8461], ["O", 0.1273, 0.6198, 0.9804], ["O", 0.9137, 0.0581, 0.5645], ["Zr", 0.6877, 0.5297, 0.6575], ["Hf", 0.0261, 0.5814, 0.9254], ["O", 0.9547, 0.2233, 0.948], ["O", 0.5066, 0.8749, 0.8696], ["O", 0.6479, 0.284, 0.8866], ["O", 0.0572, 0.9182, 0.5367], ["Zr", 0.5651, 0.5825, 0.8222], ["O", 0.7791, 0.6734, 0.6216], ["O", 0.4892, 0.0483, 0.6593], ["O", 0.1086, 0.1129, 0.5111], ["O", 0.4489, 0.7647, 0.7221], ["O", 0.4855, 0.4369, 0.8617], ["O", 0.6474, 0.7211, 0.7991], ["O", 0.9437, 0.4811, 0.9602], ["O", 0.7435, 0.7779, 0.5371], ["Zr", 0.0081, 0.3175, 0.6425], ["Zr", 0.4592, 0.9595, 0.9283], ["O", 0.3517, 0.0656, 0.7429], ["Zr", 0.1646, 0.4329, 0.7514], ["O", 0.1893, 0.5938, 0.7789], ["O", 0.6321, 0.5532, 0.5114], ["Zr", 0.2055, 0.084, 0.9076], ["O", 0.997, 0.1785, 0.812], ["O", 0.8567, 0.5456, 0.5602], ["O", 0.746, 0.2746, 0.7971], ["Zr", 0.3439, 0.9788, 0.6342], ["O", 0.386, 0.8747, 0.4996], ["O", 0.3831, 0.819, 0.6189], ["O", 0.5241, 0.0798, 0.5207], ["O", 0.1736, 0.3406, 0.6797], ["O", 0.7461, 0.3675, 0.9515], ["Hf", 0.5397, 0.2262, 0.5469], ["O", 0.9624, 0.8327, 0.8461], ["O", 0.8019, 0.9295, 0.6192], ["O", 0.3144, 0.6381, 0.6773], ["O", 0.8457, 0.121, 0.7514], ["O", 0.877, 0.3755, 0.4954], ["Zr", 0.7685, 0.2749, 0.7269], ["O", 0.4539, 0.2171, 0.8056], ["Zr", 0.6475, 0.9141, 0.8306], ["O", 0.3678, 0.6327, 0.8986], ["O", 0.8776, 0.9053, 0.4932], ["O", 0.5958, 0.6285, 0.8837], ["Zr", 0.0852, 0.0714, 0.5804], ["O", 0.6, 0.0225, 0.9535], ["Zr", 0.8586, 0.4248, 0.819], ["O", 0.8337, 0.0676, 0.8856], ["O", 0.3313, 0.4823, 0.7351], ["Zr", 0.6865, 0.6258, 0.563], ["O", 0.7024, 0.2699, 0.5243], ["Hf", 0.4892, 0.4193, 0.7216], ["O", 0.786, 0.8649, 0.9551], ["O", 0.5574, 0.4377, 0.7796], ["Zr", 0.1118, 0.5559, 0.8345], ["O", 0.1699, 0.5124, 0.8981], ["O", 0.1543, 0.0982, 0.9748], ["Hf", 0.8004, 0.3832, 0.5575], ["Zr", 0.9474, 0.6087, 0.613], ["O", 0.5653, 0.9217, 0.7722], ["O", 0.9247, 0.6935, 0.7665], ["Zr", 0.9711, 0.0967, 0.7078], ["O", 0.2336, 0.9718, 0.5826], ["Hf", 0.8356, 0.1307, 0.8186], ["O", 0.9812, 0.1257, 0.6433], ["O", 0.7445, 0.8273, 0.8765], ["O", 0.2982, 0.4474, 0.6123], ["O", 0.0545, 0.4718, 0.6157], ["Hf", 0.898, 0.9003, 0.9007], ["O", 0.534, 0.7905, 0.9541], ["O", 0.0731, 0.9271, 0.7837], ["Zr", 0.2236, 0.9419, 0.7495], ["O", 0.485, 0.3545, 0.5132], ["O", 0.618, 0.7981, 0.6706], ["O", 0.606, 0.1842, 0.7317], ["O", 0.2833, 0.8974, 0.8904], ["Zr", 0.8087, 0.1119, 0.6135], ["Zr", 0.3456, 0.4759, 0.9065], ["O", 0.8096, 0.9581, 0.8087], ["O", 0.874, 0.2854, 0.6003], ["Zr", 0.8171, 0.2321, 0.9159]]}, "structure_after_r2scan": {"lattice_angstrom": [[11.814, 0.0, 0.0], [0.0, 11.814, 0.0], [0.0, 0.0, 31.115]], "sites_fractional": [["Ga", 0.0311, 0.9825, 0.4804], ["Ga", 0.2299, 0.1962, 0.4879], ["Ga", 0.9812, 0.4603, 0.4605], ["Ga", 0.2933, 0.7728, 0.4747], ["Ga", 0.4831, 0.9795, 0.4771], ["Ga", 0.7781, 0.273, 0.4667], ["Ga", 0.5367, 0.4649, 0.4809], ["Ga", 0.774, 0.8003, 0.4767], ["As", 0.1382, 0.3588, 0.431], ["Sb", 0.3723, 0.1237, 0.4289], ["As", 0.1427, 0.8699, 0.4275], ["Sb", 0.3934, 0.6057, 0.4352], ["As", 0.6395, 0.3731, 0.422], ["Sb", 0.8916, 0.1129, 0.4306], ["As", 0.6261, 0.88, 0.4295], ["Sb", 0.8756, 0.636, 0.4309], ["Ga", 0.0104, 0.2471, 0.3809], ["Ga", 0.2416, 0.0028, 0.3794], ["Ga", 0.0155, 0.7523, 0.3809], ["Ga", 0.2461, 0.5013, 0.3833], ["Ga", 0.5095, 0.2497, 0.3802], ["Ga", 0.7437, 0.0031, 0.3814], ["Ga", 0.5102, 0.7427, 0.3833], ["Ga", 0.7469, 0.509, 0.3787], ["As", 0.125, 0.125, 0.3322], ["Sb", 0.375, 0.375, 0.3322], ["As", 0.125, 0.625, 0.3322], ["Sb", 0.375, 0.875, 0.3322], ["As", 0.625, 0.125, 0.3322], ["Sb", 0.875, 0.375, 0.3322], ["As", 0.625, 0.625, 0.3322], ["Sb", 0.875, 0.875, 0.3322], ["Ga", 0.0087, 0.0, 0.2848], ["Ga", 0.2413, 0.25, 0.2848], ["Ga", 0.0087, 0.5, 0.2848], ["Ga", 0.2413, 0.75, 0.2848], ["Ga", 0.5087, 0.0, 0.2848], ["Ga", 0.7413, 0.25, 0.2848], ["Ga", 0.5087, 0.5, 0.2848], ["Ga", 0.7413, 0.75, 0.2848], ["As", 0.125, 0.375, 0.2373], ["Sb", 0.375, 0.125, 0.2373], ["As", 0.125, 0.875, 0.2373], ["Sb", 0.375, 0.625, 0.2373], ["As", 0.625, 0.375, 0.2373], ["Sb", 0.875, 0.125, 0.2373], ["As", 0.625, 0.875, 0.2373], ["Sb", 0.875, 0.625, 0.2373], ["Ga", 0.0087, 0.25, 0.1898], ["Ga", 0.2413, 0.0, 0.1898], ["Ga", 0.0087, 0.75, 0.1898], ["Ga", 0.2413, 0.5, 0.1898], ["Ga", 0.5087, 0.25, 0.1898], ["Ga", 0.7413, 0.0, 0.1898], ["Ga", 0.5087, 0.75, 0.1898], ["Ga", 0.7413, 0.5, 0.1898], ["As", 0.125, 0.125, 0.1424], ["Sb", 0.375, 0.375, 0.1424], ["As", 0.125, 0.625, 0.1424], ["Sb", 0.375, 0.875, 0.1424], ["As", 0.625, 0.125, 0.1424], ["Sb", 0.875, 0.375, 0.1424], ["As", 0.625, 0.625, 0.1424], ["Sb", 0.875, 0.875, 0.1424], ["Ga", 0.9977, 0.003, 0.0917], ["Ga", 0.241, 0.2506, 0.0941], ["Ga", 0.0016, 0.5025, 0.0938], ["Ga", 0.2377, 0.7497, 0.0961], ["Ga", 0.5056, 0.0136, 0.0945], ["Ga", 0.7312, 0.2531, 0.0887], ["Ga", 0.5118, 0.502, 0.0948], ["Ga", 0.7388, 0.7491, 0.0947], ["As", 0.1084, 0.362, 0.0476], ["Sb", 0.3898, 0.1548, 0.0425], ["As", 0.1246, 0.8748, 0.0479], ["Sb", 0.3648, 0.6191, 0.0484], ["As", 0.6235, 0.3987, 0.0411], ["Sb", 0.851, 0.1081, 0.036], ["As", 0.6135, 0.8746, 0.0511], ["Sb", 0.872, 0.6293, 0.0432], ["Ga", 0.0305, 0.2033, 0.999], ["Ga", 0.2594, 0.0012, 0.0114], ["Ga", 0.0322, 0.7351, 0.9983], ["Ga", 0.2147, 0.4996, 0.0051], ["Ga", 0.4479, 0.3488, 0.9934], ["Ga", 0.7018, 0.9615, 0.9871], ["Ga", 0.4629, 0.7832, 0.0091], ["Ga", 0.7917, 0.4919, 0.9829], ["O", 0.9704, 0.6982, 0.6712], ["Zr", 0.8151, 0.7931, 0.6705], ["Hf", 0.2001, 0.2178, 0.8243], ["O", 0.2166, 0.0603, 0.8493], ["Hf", 0.1653, 0.7988, 0.5694], ["O", 0.6641, 0.3561, 0.6861], ["O", 0.1062, 0.5215, 0.7042], ["O", 0.7678, 0.1464, 0.6745], ["Zr", 0.9387, 0.8467, 0.7775], ["O", 0.5591, 0.5523, 0.6925], ["O", 0.304, 0.4115, 0.9679], ["O", 0.1559, 0.6809, 0.6242], ["O", 0.7067, 0.5806, 0.9423], ["O", 0.3619, 0.8929, 0.9867], ["Zr", 0.5242, 0.0743, 0.7684], ["O", 0.6747, 0.1572, 0.5981], ["O", 0.3313, 0.0651, 0.9318], ["O", 0.2214, 0.7156, 0.5224], ["Zr", 0.363, 0.7287, 0.852], ["O", 0.2011, 0.7671, 0.7269], ["O", 0.7765, 0.6291, 0.7048], ["O", 0.0739, 0.9649, 0.9042], ["Zr", 0.3058, 0.2723, 0.5974], ["O", 0.7215, 0.4649, 0.8449], ["O", 0.7919, 0.8411, 0.7347], ["O", 0.9965, 0.7302, 0.57], ["O", 0.3089, 0.8473, 0.8001], ["O", 0.2907, 0.1347, 0.6412], ["Hf", 0.6584, 0.7364, 0.9169], ["O", 0.0662, 0.9024, 0.6197], ["Zr", 0.4928, 0.7059, 0.6542], ["O", 0.2396, 0.2602, 0.7619], ["O", 0.8351, 0.431, 0.7523], ["O", 0.9681, 0.5439, 0.86], ["O", 0.2205, 0.3967, 0.8243], ["O", 0.0321, 0.4604, 0.7843], ["O", 0.983, 0.7485, 0.9375], ["Zr", 0.1085, 0.8096, 0.6706], ["Zr", 0.9006, 0.8695, 0.5598], ["Zr", 0.6355, 0.764, 0.7418], ["O", 0.6405, 0.091, 0.8253], ["O", 0.9548, 0.2669, 0.7013], ["Zr", 0.5856, 0.1824, 0.6569], ["O", 0.4782, 0.2364, 0.6046], ["Zr", 0.6008, 0.2751, 0.8265], ["O", 0.4429, 0.2658, 0.6926], ["O", 0.1525, 0.0814, 0.7231], ["Zr", 0.3341, 0.659, 0.7406], ["O", 0.9904, 0.9062, 0.7086], ["O", 0.2563, 0.9179, 0.6773], ["O", 0.129, 0.2328, 0.596], ["O", 0.2353, 0.2596, 0.8887], ["O", 0.4899, 0.387, 0.9373], ["Zr", 0.9353, 0.5565, 0.7237], ["O", 0.4391, 0.6474, 0.7968], ["Zr", 0.2218, 0.52, 0.6505], ["Zr", 0.2865, 0.1886, 0.7034], ["O", 0.8984, 0.2976, 0.8618], ["O", 0.8901, 0.4753, 0.6602], ["O", 0.5921, 0.6199, 0.6127], ["O", 0.7066, 0.4417, 0.5956], ["O", 0.3053, 0.2283, 0.5379], ["O", 0.185, 0.7105, 0.8513], ["Zr", 0.6338, 0.4344, 0.9075], ["Zr", 0.1549, 0.8888, 0.8502], ["O", 0.1268, 0.6132, 0.9786], ["O", 0.9267, 0.0477, 0.5655], ["Zr", 0.7106, 0.5205, 0.6571], ["Hf", 0.0243, 0.5767, 0.9242], ["O", 0.9983, 0.2155, 0.9403], ["O", 0.5479, 0.8613, 0.8763], ["O", 0.674, 0.268, 0.8847], ["O", 0.0687, 0.9105, 0.5359], ["Zr", 0.5725, 0.5531, 0.8187], ["O", 0.8021, 0.6642, 0.6213], ["O", 0.5077, 0.0394, 0.6596], ["O", 0.114, 0.1064, 0.5104], ["O", 0.4665, 0.7621, 0.7208], ["O", 0.5053, 0.4027, 0.8571], ["O", 0.6734, 0.6597, 0.7882], ["O", 0.9329, 0.4784, 0.9558], ["O", 0.7594, 0.7689, 0.5372], ["Zr", 0.0238, 0.3108, 0.6426], ["Zr", 0.4455, 0.9374, 0.9296], ["O", 0.3692, 0.0511, 0.7405], ["Zr", 0.1878, 0.4252, 0.7521], ["O", 0.2189, 0.5823, 0.7799], ["O", 0.6381, 0.5517, 0.5121], ["Zr", 0.1786, 0.1095, 0.9174], ["O", 0.0392, 0.1806, 0.816], ["O", 0.8763, 0.5339, 0.5592], ["O", 0.7738, 0.2653, 0.7977], ["Zr", 0.3626, 0.9691, 0.6325], ["O", 0.388, 0.8753, 0.4977], ["O", 0.4209, 0.8174, 0.617], ["O", 0.5373, 0.0741, 0.519], ["O", 0.1899, 0.327, 0.6796], ["O", 0.7507, 0.358, 0.9504], ["Hf", 0.5608, 0.2171, 0.5461], ["O", 0.9858, 0.831, 0.847], ["O", 0.8197, 0.9171, 0.6214], ["O", 0.3379, 0.6343, 0.673], ["O", 0.8773, 0.1174, 0.7536], ["O", 0.8888, 0.372, 0.4938], ["Zr", 0.7877, 0.2643, 0.7285], ["O", 0.459, 0.1934, 0.8059], ["Zr", 0.6734, 0.9285, 0.8369], ["O", 0.3513, 0.5729, 0.8779], ["O", 0.8867, 0.9018, 0.4945], ["O", 0.5784, 0.6223, 0.8777], ["Zr", 0.0986, 0.0621, 0.5798], ["O", 0.5833, 0.012, 0.9535], ["Zr", 0.8731, 0.4281, 0.8197], ["O", 0.8496, 0.0701, 0.8859], ["O", 0.3493, 0.4734, 0.7286], ["Zr", 0.7062, 0.6153, 0.5627], ["O", 0.7199, 0.2624, 0.5233], ["Hf", 0.5103, 0.4075, 0.7189], ["O", 0.7762, 0.8623, 0.9495], ["O", 0.5745, 0.4076, 0.7767], ["Zr", 0.1342, 0.5462, 0.8359], ["O", 0.1591, 0.4925, 0.9006], ["O", 0.149, 0.0995, 0.9835], ["Hf", 0.8203, 0.3704, 0.5572], ["Zr", 0.9678, 0.5983, 0.6115], ["O", 0.5922, 0.9057, 0.7798], ["O", 0.953, 0.6841, 0.7661], ["Zr", 0.9924, 0.0851, 0.7074], ["O", 0.2473, 0.96, 0.5823], ["Hf", 0.8774, 0.1336, 0.8202], ["O", 0.998, 0.1135, 0.6434], ["O", 0.769, 0.8103, 0.8717], ["O", 0.3185, 0.4354, 0.6124], ["O", 0.0782, 0.4638, 0.6155], ["Hf", 0.9111, 0.8851, 0.9022], ["O", 0.527, 0.7754, 0.9541], ["O", 0.0972, 0.9249, 0.7864], ["Zr", 0.2421, 0.9278, 0.7489], ["O", 0.4991, 0.3463, 0.5149], ["O", 0.6438, 0.7864, 0.6741], ["O", 0.623, 0.1745, 0.7354], ["O", 0.3158, 0.858, 0.8887], ["Zr", 0.8261, 0.0984, 0.6158], ["Zr", 0.3268, 0.4181, 0.9003], ["O", 0.8348, 0.9622, 0.8105], ["O", 0.8927, 0.2736, 0.6004], ["Zr", 0.8416, 0.2347, 0.9158]]}, "definitions": "The barrier for holes is the channel's valence edge less the insulator's, and that for electrons is the insulator's conduction edge less the channel's. By our own rule, the glass's valence edge passes over one filled level for every 20 anions, which in oxides usually puts it 0.2 to 0.7 eV under the highest, and with nitrogen can put it further. Its conduction edge passes over up to as many empty levels that are spread over fewer than ten atoms.", "run_times": ["r²SCAN and HSE06 on the channel's crystal in our DFT code (8 atoms): 91 s on 16 vCPUs (AMD EPYC).", "melt, quench and vibrations of the glass with PET-MAD, 6 runs (105 atoms): 776 to 2,480 s each on 4 vCPUs (AMD EPYC, Intel Xeon).", "r²SCAN relaxation of the glass in our DFT code, 6 runs (105 atoms): 126 to 591 s each on 16 vCPUs (AMD EPYC, Intel Xeon).", "levels of the glass in our DFT code, once with HSE06 and twice with dielectric-dependent PBE0, 6 runs (105 atoms): 230 to 538 s each on 16 vCPUs (AMD EPYC, Intel Xeon).", "melt and quench of the insulator on the channel with PET-MAD, 10 runs (235 atoms): 645 to 1,316 s each on 16 vCPUs (AMD EPYC, Intel Xeon).", "r²SCAN relaxation of the stack in our DFT code, 10 runs (235 atoms): 306 to 740 s each on 16 vCPUs (AMD EPYC, Intel Xeon)."]}